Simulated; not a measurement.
{"material": "amorphous Ge₂₈Si₁₇Sb₈S₂₉.₁Te₁₇.₉", "family": "chalcogenide glasses", "design": {"Ge": 28, "As": 0, "Sb": 8, "Si": 17, "Ga": 0, "chalcogens": {"S": 62, "Te": 38}}, "nominal_atomic_percent": {"Ge": 28, "Si": 17, "Sb": 8, "S": 29.14, "Te": 17.86}, "method": "A learned potential (a NEP fitted to r²SCAN-D3) cooled 16 melts of about 400 atoms from 1400 K at 0.5 K/ps in LAMMPS. The melts were cooled under 0.1 GPa, which was then released. The densities and neighbours are the potential's, at 300 K, over the 16 that stayed amorphous. The mean coordination counts an atom's neighbours, which lie within 1.18 times the sum of the covalent radii. The neighbours are counted in the same way. The rest are means over small cells, which the potential quenched faster. r²SCAN-D3 in the DFT code relaxed the atoms without spin, in a cell whose volume the potential had set, and HSE06 was run on the result. A gap lies between a cell's highest filled and lowest empty levels at Γ. The gap without tail states leaves about four orbitals per hundred atoms out of each band. The formation energy is from the elements' crystals, with no correction. The quench is many orders of magnitude faster than any real melt's, and the glass has no hydrogen or pores, so a deposited film may be denser or lighter. This composition may crystallise or unmix when it is really melted. In tests r²SCAN-D3 lowered the potential's resting cells by 20 to 75 meV/atom, so the potential's structures are approximate.", "check_against_measurements": {"summary": "This method's density was compared with 44 bulk chalcogenide glasses. It was 5% low on average and 12% low at worst, and a change between any two was off by 4.4% (root mean square). Between like glasses of one series it did no better than keeping the volume of an atom constant. The error follows the composition, for a reason that is unchecked. Ge–As–Se glasses with at most 25% Ge and at least 60% Se were 6 to 10% too light and GeS₂ 12%, while selenides with 33 to 40% Ge were within 2%, glasses with Ga within about 3%, and tellurides 0 to 5% too light. The number density is the same quantity over the known mean mass, so it has the same errors. No deposited film was compared, and nor was any gap, formation energy or coordination number.", "properties": {"density": {"bar": "met", "least_change_taken_as_resolved": "13%"}, "number density": {"bar": "met", "least_change_taken_as_resolved": "13%"}}}, "density_g_per_cm3": {"mean": 3.663, "standard_error": 0.015}, "atoms_per_nm3": {"mean": 32.928, "standard_error": 0.137}, "mean_coordination": {"mean": 3.03, "standard_error": 0.006}, "formation_energy_ev_per_atom": {"mean": -0.157, "standard_error": 0.009}, "r2scan_gap_ev": {"mean": 0.541, "standard_error": 0.094}, "r2scan_gap_without_tail_states_ev": {"mean": 1.414, "standard_error": 0.038}, "hse06_gap_ev": {"mean": 0.807, "standard_error": 0.112}, "hse06_gap_without_tail_states_ev": {"mean": 1.779, "standard_error": 0.042}, "each_glass_density_g_per_cm3": [3.691, 3.65, 3.737, 3.658, 3.569, 3.653, 3.661, 3.797, 3.672, 3.634, 3.634, 3.658, 3.676, 3.685, 3.697, 3.53], "neighbours": {"Ge": {"Ge": {"number": 1.863, "distance_angstrom": 2.495}, "Sb": {"number": 0.496, "distance_angstrom": 2.723}, "Si": {"number": 0.218, "distance_angstrom": 2.415}, "S": {"number": 0.293, "distance_angstrom": 2.334}, "Te": {"number": 0.964, "distance_angstrom": 2.695}}, "Sb": {"Ge": {"number": 1.736, "distance_angstrom": 2.723}, "Sb": {"number": 0.645, "distance_angstrom": 2.959}, "Si": {"number": 0.123, "distance_angstrom": 2.644}, "S": {"number": 0.08, "distance_angstrom": 2.528}, "Te": {"number": 0.756, "distance_angstrom": 2.933}}, "Si": {"Ge": {"number": 0.359, "distance_angstrom": 2.415}, "Sb": {"number": 0.058, "distance_angstrom": 2.644}, "Si": {"number": 0.195, "distance_angstrom": 2.395}, "S": {"number": 2.938, "distance_angstrom": 2.14}, "Te": {"number": 0.481, "distance_angstrom": 2.541}}, "S": {"Ge": {"number": 0.282, "distance_angstrom": 2.334}, "Sb": {"number": 0.022, "distance_angstrom": 2.528}, "Si": {"number": 1.714, "distance_angstrom": 2.14}}, "Te": {"Ge": {"number": 1.511, "distance_angstrom": 2.695}, "Sb": {"number": 0.339, "distance_angstrom": 2.933}, "Si": {"number": 0.458, "distance_angstrom": 2.541}, "Te": {"number": 0.023, "distance_angstrom": 2.892}}}, "small_cells": {"asked": 6, "relaxed": 6, "with_hse06": 6, "whose_relaxation_ended_early": 0, "with_crystalline_order": 0}, "run_times": ["a learned potential's quench at 0.5 K/ps in LAMMPS, 4 melts to a run, 4 runs (399 to 401 atoms): 5,595 to 5,903 s each on 4 vCPUs (AMD EPYC).", "a learned potential's quench of 6 small cells in LAMMPS (78 atoms): 210 s on 4 vCPUs (AMD EPYC).", "r²SCAN-D3 relaxation, 6 runs (78 to 80 atoms): 78 to 614 s each on 16 vCPUs (AMD EPYC, Intel Xeon).", "r²SCAN-D3 single point, 6 runs (78 to 80 atoms): 8 to 31 s each on 16 vCPUs (Intel Xeon).", "HSE06 single point, 6 runs (78 to 80 atoms): 25 to 54 s each on 16 vCPUs (Intel Xeon)."]}